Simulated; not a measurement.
{"formula": "InAl2Sb3", "space_group": "Cc", "property": "point defect", "of": {"defect": "Sb vacancy", "site": ["Sb", "4a", 0.1344, 0.0909, 0.3869]}, "method": {"name": "HSE06 supercell at one k-point, with the atoms held where r²SCAN+rVV10 left them after a search in PBEsol, and corrected for its size", "program": "VASP 6.6.1, with our DFT code for the band gap and the permittivities, and pydefect 0.10.1 for the correction", "known_error": "Seven anion vacancies' levels were 0.5 eV from measured ones on average."}, "notes": ["Charges from +3 to −3 were calculated, in a supercell of 48 atoms whose images lie 11.7 Å apart. There, at one mean-value k-point, away from Γ, VASP relaxed 22 defect structures with PBEsol, and then, with r²SCAN+rVV10, the best at each charge that the defect held. A relaxation stops, often at its first step in the second functional, once it is predicted to gain under 4 meV more in the first or 8 meV in the second, and that gain is counted. One that runs out of steps may have up to 50 meV left. The size correction (after Kumagai and Oba) uses a static permittivity of 12.8 to 12.9 by axis. Of three sites it is on the one that is lowest at a charge of +3, by 0.20 and 0.24 eV in PBEsol. Its other charges were started only there, and on another site its levels may differ.", "Only the nearest neighbours are listed, so longer bonds may be left out.", "The remaining notes are on the crystal's structure and ground state.", "The gap in r²SCAN+rVV10 is typically 20 to 30% too narrow, by our tests.", "With spin–orbit coupling a gap in r²SCAN+rVV10 is usually too narrow, so it needn't be nearer the real one than the gap without."], "structure": {"cell": {"a": 7.675, "b": 13.308, "c": 7.675, "beta": 109.31}, "sites": [["In", "4a", 0, 0.0856, 0], ["Al", "4a", 0.0003, 0.253, 0.5006], ["Al", "4a", 0.0006, 0.4171, 1.0001], ["Sb", "4a", 0.1111, 0.4177, 0.3686], ["Sb", "4a", 0.1311, 0.2583, 0.8701], ["Sb", "4a", 0.1344, 0.0909, 0.3869]], "relaxed_in": "r²SCAN+rVV10", "starting_structure": "a calculated one from the Alexandria database"}, "values": {"host_band_gap_eV": 1.62, "stable_charges": [1, -1, -3], "further_charges_may_be_stable": true, "transition_levels": [{"charges": "+1/-1", "above_valence_band_eV": 0.62, "below_conduction_band_eV": 0.99}, {"charges": "-1/-3", "above_valence_band_eV": 1.32, "below_conduction_band_eV": 0.3}]}, "ground_state": {"method": "r²SCAN+rVV10", "program": "our DFT code", "energy_above_hull_meV_per_atom": 1, "magnetic_order": "none"}, "notes_on_the_results": {"notes": ["VASP then ran HSE06 on five of the defect's structures and on the perfect cell, with the atoms held. Those are the states that were stable in r²SCAN or might become so, and the hybrid hasn't tested any other charge. The valence-band top is the perfect cell's highest level, moved by r²SCAN's step from its k-point to the true top, and the gap of 1.6 eV is HSE06's by our DFT code. These values leave out spin–orbit coupling, which narrows the ground state's gap by 0.21 eV.", "As the Fermi level rises through the gap, the defect's charge goes from +1 to −1, then −3. (+1/−1) lies 0.62 eV above the valence-band top and 0.99 eV below the conduction-band bottom. It takes more than one electron at once, but there the charge 0 lies 0.08 eV higher, so near that a negative U isn't shown. (−1/−3) lies 1.32 eV above the valence-band top and 0.30 eV below the conduction-band bottom. It takes more than one electron at once, but there the charge −2 lies 0.03 eV higher, so near that a negative U isn't shown.", "Counting from the valence-band top, the study from r²SCAN+rVV10's energies, in the same gap, has (+1/0) at 0.44 eV; (0/−1) at 0.44 eV; (−1/−2) at 1.21 eV; (−2/−3) at 1.27 eV.", "At a charge of +1, its 2 nearest Al (at first 2.66 Å away) move by 0.2 to 0.5 Å outwards, and its 2 nearest In (at first 2.81 Å away) move about 0.65 Å inwards. At a charge of −1, one In atom nearby moves 1.1 Å towards the site, and then has 2 Al at 2.96 to 3.49 Å, 3 Sb at 2.96 to 3.18 Å and 1 In at 3.43 Å, while one other In atom moves 0.8 Å towards the site. At a charge of −3, one Al atom nearby moves 1.0 Å towards the site, and then has 3 Sb at 2.75 to 3.00 Å, 1 Al at 2.79 Å and 1 In at 3.01 Å, while one other Al atom moves 0.9 Å towards the site."]}, "run_times": {"this_property": ["Our DFT code, r²SCAN single point, 2 runs (12 atoms): 11 s (3×3×3 k-mesh) and 29 s (5×5×5 k-mesh) on 4 vCPUs (AMD EPYC).", "Our DFT code, r²SCAN single point with band energies (12 atoms, 3×3×3 k-mesh, bands at 72 k-points): 20 s on 16 vCPUs (AMD EPYC).", "Our DFT code, r²SCAN single point with band energies, 3 runs (12 atoms): from 13 s (3×3×3 k-mesh, bands at 8 k-points) to 20 s (4×4×4 k-mesh, bands at 4 k-points) on 4 vCPUs (AMD EPYC), summing to 53 s.", "Our DFT code, HSE06 single point with band energies (12 atoms, 36 k-points, bands at 2 k-points): 2.5 min on 16 vCPUs (AMD EPYC).", "Our DFT code, r²SCAN DFPT Γ-point phonons, permittivity and Born charges with their ground state (12 atoms, 4×4×4 k-mesh, 6×6×6 k-mesh for the density and further k-points of its own for the field's response): 7.3 min on 16 vCPUs (AMD EPYC).", "pydefect, finite-size charge corrections, 30 runs: 2 to 3 s each on 4 vCPUs, summing to 66 s.", "Its runs, timed or not, include those on the perfect crystal, and the semilocal search for the defect's structures."]}}